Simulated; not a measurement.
{"formula": "Na5AmTaP4", "space_group": "Cc", "property": "relaxed structure and formation energy", "method": {"name": "r²SCAN", "program": "dft", "known_error": "On compounds of Pa to Cm in our tests, with or without rVV10, it missed over 50 measured formation enthalpies by 0.07 to 0.08 eV per atom and 147 volumes by 2.2% on average."}, "notes": ["DFT took every step of the relaxation. No distortion of lower symmetry was looked for, except any that an order of spins or orbitals brings, so the crystal may be unstable against one.", "The values with spin–orbit coupling rest on a further run, with no atom moved and the spins started along c. All the others leave it out. With Pa to Cm we haven't tested the coupling's effect on the formation energy against measurement, and it can differ much between functionals and between programs.", "The hull is built from a list of measured and predicted phases of these elements, in the same method. Most of those were relaxed by a learned potential and then loosely by DFT, which in a few left the potential's cell as it was.", "In our tests the cohesive energies of 22 transition metals missed by 0.4 eV per atom on average, and a compound carries its elements' errors in proportion.", "In our tests the cohesive energies of Th to Cm missed by up to 1 eV per atom.", "The density takes Am's mass number as 243.", "A label such as Na1 counts that element's sites, in the structure's order.", "Our list of phases has no other structure of this formula, so none was compared.", "Nearly all the compounds of Am from which the hull is built are copies of like elements' compounds, so a missing competing phase is likelier than usual.", "A partly filled 5f shell has several states in r²SCAN, and a calculation can end in one that is up to 0.1 eV per atom above the lowest, with another gap and another ranking of the magnetic orders. In our tests against measurement, r²SCAN bound trivalent americium too weakly, by about 0.8 eV for each Am atom, and tetravalent by 0.4. So it can make americium divalent where it really isn't.", "The moments on americium are the spins alone, without the orbital moment. In trivalent americium, the usual kind, the orbital moment cancels the spin, so americium may really have no moment.", "Americium has no stable isotope, so this crystal is radioactive.", "With spin–orbit coupling a gap in r²SCAN is usually too narrow, so it needn't be nearer the real one than the gap without.", "r²SCAN can choose the wrong magnetic order, or give one to a crystal that really has none."], "caution": "Some of these results are doubtful; see the notes after them.", "values": {"formation_energy_eV_per_atom": -0.753, "energy_above_hull_meV_per_atom": 19, "cohesive_energy_eV_per_atom": 3.4, "band_gap_eV": 0.14, "gap_is_direct": false, "least_direct_gap_eV": 0.25, "density_g_per_cm3": 4.11, "volume_Å3_per_atom": 24.34, "magnetic_order": "ferromagnetic", "kind_of_order_is_decided_in_this_method": false, "net_moment_μB_per_formula_unit": 7.0, "formation_energy_with_spin_orbit_eV_per_atom": -0.748, "band_gap_with_spin_orbit_eV": 0.0, "dimensions_of_bonding": 3, "is_polar": true, "nearest_neighbours_Å": {"Ta–P": 2.38, "Na–P": 2.85, "Am–P": 2.9}, "neighbours": {"Na1": "5 P at 2.99 to 3.35 Å, 1 Ta at 3.30 Å and 3 Na (1 at 3.30, 1 at 3.35 and 1 at 3.44 Å) [1 more P at 3.66 Å]", "Na2": "4 P at 2.85 to 3.07 Å, 1 Na at 3.28 Å and 2 Am at 3.46 and 3.63 Å [NaP₄, with angles of 80 to 135°]", "Na3": "4 P at 2.86 to 3.09 Å, 3 Na (1 at 3.30, 1 at 3.44 and 1 at 3.52 Å) and 1 Am at 3.47 Å", "Na4": "4 P at 2.90 to 3.07 Å, 3 Na (1 at 3.33, 1 at 3.35 and 1 at 3.67 Å), 1 Ta at 3.60 Å and 1 Am at 3.69 Å", "Na5": "6 P at 2.93 to 3.44 Å, 2 Na at 3.28 and 3.33 Å and 1 Ta at 3.28 Å [NaP₆ octahedron, uneven bonds, angles 70 to 105°]", "Am": "6 P (5 at 2.90 to 3.15 and 1 at 3.61 Å), 2 Ta at 3.24 and 3.58 Å and 8 Na at 3.46 to 3.83 Å [AmP₆ octahedron, uneven bonds, angles 70 to 102°]", "Ta": "4 P (1 at 2.38, 2 at 2.39 and 1 at 2.41 Å), 2 Am at 3.24 and 3.58 Å and 7 Na at 3.28 to 3.72 Å [TaP₄ tetrahedron]", "P1": "1 Ta at 2.41 Å, 5 Na at 2.93 to 3.30 Å and 2 Am at 3.00 and 3.15 Å", "P2": "1 Ta at 2.39 Å, 2 Am at 2.90 and 3.61 Å and 6 Na at 2.93 to 3.44 Å", "P3 and P4": "1 Ta at 2.38 to 2.39 Å, 6 Na at 2.85 to 3.35 Å and 1 Am at 2.97 to 3.08 Å"}, "lowest_mixture_of_other_formulas": [{"formula": "Na7TaP4", "space_group": "P2_1/c", "share_of_atoms": 0.779, "formation_energy_eV_per_atom": -0.63, "structure_is_from": "OQMD"}, {"formula": "Am4P3", "space_group": "I-43d", "share_of_atoms": 0.091, "formation_energy_eV_per_atom": -1.355, "structure_is_by_analogy": true}, {"formula": "AmP", "space_group": "Fm-3m", "share_of_atoms": 0.078, "formation_energy_eV_per_atom": -1.345}, {"formula": "TaP", "space_group": "I4_1md", "share_of_atoms": 0.052, "formation_energy_eV_per_atom": -1.028, "structure_is_from": "the Materials Project"}], "energy_above_that_mixture_meV_per_atom": 19}, "structure": {"cell": {"a": 9.224, "b": 16.067, "c": 7.23, "beta": 91.58}, "sites": [["Na", "4a", 0, 0.0338, 0], ["Na", "4a", 0.0101, 0.3607, 0.3348], ["Na", "4a", 0.2267, 0.4306, 0.8038], ["Na", "4a", 0.2886, 0.0699, 0.3503], ["Na", "4a", 0.3011, 0.266, 0.5003], ["Am", "4a", 0.2079, 0.2356, 0.0094], ["Ta", "4a", 0.006, 0.1653, 0.61], ["P", "4a", 0.001, 0.3064, 0.7223], ["P", "4a", 0.0101, 0.1714, 0.2797], ["P", "4a", 0.2165, 0.0983, 0.7352], ["P", "4a", 0.2875, 0.4019, 0.1977]], "relaxed_in": "r²SCAN", "before_relaxation": {"source": "a guess, made by putting other elements into another crystal's structure, with its cell estimated from like compounds, by learned potentials and a fit to DFT's volumes", "space_group": "Cc", "cell": {"a": 9.286, "b": 16.061, "c": 7.334, "beta": 90.27}, "sites": [["Na", "4a", 0, 0.0347, 0], ["Na", "4a", 0.0122, 0.3615, 0.3374], ["Na", "4a", 0.2288, 0.4319, 0.8113], ["Na", "4a", 0.288, 0.0706, 0.3478], ["Na", "4a", 0.3046, 0.2681, 0.4997], ["Am", "4a", 0.2096, 0.2364, 0.0053], ["Ta", "4a", 0.0096, 0.1658, 0.6112], ["P", "4a", 0.0035, 0.3067, 0.7214], ["P", "4a", 0.0111, 0.1721, 0.2855], ["P", "4a", 0.2174, 0.0984, 0.7305], ["P", "4a", 0.292, 0.4016, 0.1996]]}}, "notes_on_the_results": {"notes": ["Through its 4 to 6 P, each Na shares faces with 0 to 2 Na, 0 to 2 Am and 0 to 1 Ta, edges with 1 to 7 Na, 0 to 2 Am and 1 to 2 Ta, and corners with 11 to 16 Na (Na–P–Na 86 to 150°), 0 to 4 Am and 1 to 2 Ta. Through its 6 P, Am shares faces with 4 Na and 1 Ta, edges with 5 Na and 1 Ta, and corners with 12 Na, 4 Am (Am–P–Am 132 to 141°) and 1 Ta. Through its 4 P, Ta shares faces with 1 Na and 1 Am, edges with 6 Na and 1 Am, and corners with 8 Na and 1 Am.", "The formation energy is relative to bcc Na, distorted double hcp Am (antiferromagnetic in r²SCAN, unlike the real metal), bcc Ta and black P (measured enthalpies usually start from red P or else from white P, which lies higher).", "The relaxed crystal is itself among the listed phases, one built by analogy with a form of Na₅SrTaP₄.", "The magnetic order is undecided, since the lowest states are too close to rank with confidence.", "The gap depends on the order: in r²SCAN and on the same k-points, another state, with opposed spins and no net moment, has a gap that is 0.07 eV wider.", "The band gap is indirect, from a point near k = (0.09, 0, 0.47) to Γ. Both edges of the gap belong to the majority spin. The least direct gap within one spin lies at Γ. Here k is in the reciprocal axes of the conventional cell.", "With spin–orbit coupling it has no gap, as the valence and conduction bands, of both spins together, touch.", "In r²SCAN, a gap as narrow as this crystal's is often half the real one, or less."]}, "run_times": {"relaxation_and_ground_state": ["r²SCAN single point, 18 runs (spin-polarised): from 31 s (22 atoms, 24 k-points, light settings) to 5.1 min (88 atoms, 12 k-points, light settings) on 16 vCPUs (Intel Xeon), summing to 31 min.", "r²SCAN relaxation (22 atoms, 32 k-points, spin-polarised, 7 steps): 4.1 min on 16 vCPUs (Intel Xeon).", "r²SCAN single point with band energies, 4 runs (22 atoms, spin-polarised): from 77 s (24 k-points, bands at 15 k-points) to 3.0 min (80 k-points, bands at 93 k-points) on 16 vCPUs (Intel Xeon), summing to 9.0 min.", "r²SCAN+SOC single point with band energies (22 atoms, 24 k-points, bands at 15 k-points): 8.4 min on 16 vCPUs (Intel Xeon).", "Together these used 14 vCPU-hours."]}}